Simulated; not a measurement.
{"formula": "NaTaSiO5", "space_group": "C2/c", "property": "refractive index and optical absorption", "method": {"name": "r²SCAN by independent particles, moved to HSE06's gap, without excitons, local fields, phonons or spin–orbit coupling", "program": "dft", "known_error": "In our tests on 54 crystals with direct gaps over 1.2 eV, it missed the refractive index measured below the gap by 3% on average, while Abbe numbers were about a quarter too high, and absorption near the edge was often only half the measured."}, "notes": ["The onsets share the error of HSE06's gap. In our tests on 35 oxides of early transition metals to which it gave over 4 eV, HSE06's gap was always wider than the measured one, mostly an edge of absorption, by 1.0 eV on average.", "The remaining notes are on the crystal's structure and ground state.", "In a wide-gap oxide of Ti, V, Nb, Ta, Mo or W, the gap in r²SCAN is typically 0 to 15% below the measured edge of absorption, by our tests."], "values": {"refractive_index_at_long_wavelengths": 1.83, "electronic_permittivity": 3.34, "refractive_index_at_589_nm": 1.86, "refractive_index_at_589_nm_by_polarisation": {"nearly perpendicular to the bc plane": 1.82, "along b": 1.83, "at 3° from c": 1.93}, "birefringence_at_long_wavelengths": 0.098, "birefringence_at_589_nm": 0.109, "abbe_number": 36, "onset_of_direct_absorption_at_1_per_μm_eV": 5.68, "onset_above_band_gap_eV": 0.19, "onset_of_direct_absorption_at_10_per_μm_eV": 5.98, "direct_absorption_at_589_nm_per_μm": 0, "efficiency_of_an_ideal_solar_cell_0.5_μm_thick_by_direct_absorption_percent": 0.0}, "structure": {"cell": {"a": 6.796, "b": 8.653, "c": 7.348, "beta": 115.52}, "sites": [["Na", "4e", 0, 0.3303, 0.25], ["Ta", "4a", 0, 0, 0], ["Si", "4e", 0, 0.6795, 0.25], ["O", "4e", 0, 0.0715, 0.25], ["O", "8f", 0.0891, 0.2114, 0.6197], ["O", "8f", 0.1908, 0.4356, 0.8994]], "relaxed_in": "r²SCAN", "starting_structure": "a calculated one from the Open Quantum Materials Database"}, "ground_state": {"method": "r²SCAN", "program": "dft", "energy_above_hull_meV_per_atom": 0, "magnetic_order": "none"}, "notes_on_the_results": {"notes": ["Every transition is moved up by 1.10 eV, which makes the least direct gap 5.52 eV, as in HSE06. The band gap in HSE06 is 5.49 eV, and without phonons nothing is absorbed between the two.", "The transition across r²SCAN's least direct gap, at Γ, is forbidden or nearly so: its Kane energy 2|p|²/m is under 0.01 eV. The first transition at that point whose mean Kane energy is 1 eV or more lies 0.50 eV higher.", "Some polarisation reaches 1 per μm at 5.63 eV, and at 5.82 eV all of them do, a spread of 0.19 eV. The first polarisation lies along c and the last along b, 90° apart.", "Up to 13 eV, the mean ε₂, smoothed by 0.1 eV, has a peak of 6.3 at 6.7 eV."]}, "run_times": {"this_property": ["HSE06 single point with band energies (16 atoms, 30 k-points, bands at 6 k-points): 12 s on 16 vCPUs (AMD EPYC).", "r²SCAN single point with independent-particle optics (16 atoms, 100 k-points, 111 bands, k·p interpolation between the k-points): 59 s on 4 vCPUs (Intel Xeon).", "r²SCAN single point with independent-particle optics (16 atoms, 100 k-points, 1 k-point for the optics, 37 empty bands): 29 s on 4 vCPUs (Intel Xeon).", "Together these used 9.1 vCPU-minutes."]}}